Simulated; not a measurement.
{"formula": "MgHgSe2", "space_group": "R3m", "property": "Seebeck coefficient against doping and temperature", "of": {"carriers": "holes"}, "method": {"name": "Boltzmann equation at a constant relaxation time, on r²SCAN's bands with spin–orbit coupling and without rVV10", "program": "The DFT code and BoltzTraP2 26.3.1", "known_error": "In our tests on 18 doped crystals with gaps under 1 eV in r²SCAN, it missed 76 measured coefficients by 24 μV/K in the median, and nine in ten by under 100."}, "notes": ["BoltzTraP2 interpolated the bands from 134 k-points that symmetry leaves distinct, and misses further points near the edges by about 1 meV.", "The undoped values hang on the gap, and the coefficient above all on the assumption that electrons and holes have the same relaxation time. At 300 and 600 K they hold only for a perfect crystal, since a real one's defects can outnumber so few carriers. At 300 K the coefficient can be tens of μV/K off, since the sums count no state over 18 kT from the Fermi level.", "Each mass is that of one parabolic band with as many holes and the same conductivity or Seebeck coefficient. Those are of the holes alone, and count the undoped crystal's own among them.", "The values without an axis are for grains of all orientations side by side.", "While one sign of carrier conducts, the coefficient depends on how the relaxation time changes with energy, and not on its length. The second set of values has scattering in proportion to the density of states, which in doped crystals missed measurements by more, nearly always falling short, and sometimes had the wrong sign.", "The highest power factor is sought among the dopings of 10¹⁷ to 10²¹ per cm³ that give the coefficient the carriers' own sign, and leave the Fermi level within 0.5 eV of the gap.", "Doping only moves the Fermi level in the static crystal's bands, which is crude at 10²¹ per cm³. Phonon drag and polarons are left out, and whether the crystal can be so doped or so heated isn't calculated.", "The remaining notes are on the crystal's structure and ground state.", "Without spin–orbit coupling, a narrow gap in r²SCAN+rVV10 of a compound of Sb, Te, Hg or Tl can be too wide as well as too narrow."], "caution": "Some of these results are doubtful; see the notes after them.", "structure": {"cell": {"a": 4.284, "c": 20.745}, "sites": [["Mg", "3a", 0, 0, 0], ["Hg", "3a", 0, 0, 0.4967], ["Se", "3a", 0, 0, 0.3684], ["Se", "3a", 0, 0, 0.876]], "relaxed_in": "r²SCAN+rVV10", "starting_structure": "a calculated one from the Alexandria database"}, "values": {"net_doping_per_cm3": [1e+18, 1e+19, 1e+20, 1e+21], "seebeck_coefficient_microvolt_per_K": {"300 K": [464, 278, 139, 47], "600 K": [586, 410, 229, 90], "900 K": [-56, 447, 288, 126]}, "seebeck_coefficient_with_scattering_by_density_of_states_microvolt_per_K": {"300 K": [347, 163, 54, 24], "600 K": [76, 290, 133, 49], "900 K": [-361, -145, 183, 74]}, "seebeck_coefficient_by_axis_microvolt_per_K": {"a": {"300 K": [462, 276, 139, 47], "600 K": [589, 409, 229, 88], "900 K": [-4, 451, 286, 123]}, "c": {"300 K": [498, 307, 145, 50], "600 K": [545, 420, 234, 108], "900 K": [-294, 393, 308, 165]}}, "conductivity_over_relaxation_time_1e18_per_ohm_m_s": {"300 K": [0.046, 0.43, 3.4, 25], "600 K": [0.033, 0.33, 3.0, 25], "900 K": [0.1, 0.29, 2.7, 24]}, "conductivity_over_relaxation_time_by_axis_1e18_per_ohm_m_s": {"a": {"300 K": [0.065, 0.61, 4.7, 35], "600 K": [0.047, 0.46, 4.2, 34], "900 K": [0.13, 0.41, 3.8, 33]}, "c": {"300 K": [0.0075, 0.074, 0.69, 4.8], "600 K": [0.0067, 0.063, 0.61, 5.1], "900 K": [0.055, 0.065, 0.58, 5.5]}}, "undoped_seebeck_coefficient_microvolt_per_K": {"300 K": -741, "600 K": -389, "900 K": -262}, "undoped_seebeck_coefficient_with_scattering_by_density_of_states_microvolt_per_K": {"300 K": -974, "600 K": -476, "900 K": -307}, "undoped_seebeck_coefficient_by_axis_microvolt_per_K": {"a": {"300 K": -681, "600 K": -358, "900 K": -238}, "c": {"300 K": -970, "600 K": -501, "900 K": -346}}, "undoped_conductivity_over_relaxation_time_1e18_per_ohm_m_s": {"300 K": 1.3e-05, "600 K": 0.013, "900 K": 0.16}, "undoped_conductivity_over_relaxation_time_by_axis_1e18_per_ohm_m_s": {"a": {"300 K": 1.6e-05, "600 K": 0.015, "900 K": 0.18}, "c": {"300 K": 8.5e-06, "600 K": 0.0083, "900 K": 0.1}}, "undoped_carriers_of_each_sign_per_cm3": {"300 K": 38000000000000.0, "600 K": 4.2e+16, "900 K": 6e+17}, "fermi_level_below_the_valence_band_top_eV": {"300 K": [-0.07, -0.01, 0.07, 0.26], "600 K": [-0.22, -0.1, 0.03, 0.24], "900 K": [-0.38, -0.22, -0.03, 0.22]}, "conductivity_mass_in_electron_masses": {"300 K": [0.62, 0.66, 0.84, 1.1], "600 K": [0.86, 0.87, 0.93, 1.1], "900 K": [0.99, 0.99, 1.0, 1.2]}, "seebeck_mass_in_electron_masses": {"300 K": [0.79, 0.85, 1.2, 1.6], "600 K": [1.2, 1.2, 1.3, 1.6], "900 K": [1.4, 1.4, 1.4, 1.6]}, "highest_power_factor_over_relaxation_time_1e10_W_per_m_K2_s": {"300 K": 7.2, "600 K": 21, "900 K": 38}, "doping_at_that_power_factor_per_cm3": {"300 K": 2e+20, "600 K": 5e+20, "900 K": 9e+20}, "seebeck_coefficient_at_that_power_factor_microvolt_per_K": {"300 K": 102, "600 K": 127, "900 K": 133}, "gap_of_these_bands_eV": 0.58}, "ground_state": {"method": "r²SCAN+rVV10", "program": "dft", "energy_above_hull_meV_per_atom": 36, "magnetic_order": "none"}, "notes_on_the_results": {"notes": ["The undoped crystal's own electrons and holes change the coefficient by 10 μV/K or more up to 10¹⁸ per cm³ at 600 K and up to 10¹⁹ at 900 K, and the second set's often at heavier doping and lower temperature too. Those values, of which some even have their sign reversed, hang on the gap, and on giving electrons and holes the same relaxation time. r²SCAN usually makes a gap too narrow. HSE06 gives these bands a gap of 1.00 eV.", "The bands have a gap of 0.58 eV, against a gap of 0.67 eV without spin–orbit coupling.", "Within 0.3 eV of their top, the valence bands have maxima at Γ (one valley) and at Γ (one valley, 0.10 eV lower)."]}, "run_times": {"this_property": ["r²SCAN single point, 2 runs (4 atoms): 5 s (108 k-points) and 9 s (392 k-points) on 4 vCPUs (AMD EPYC).", "r²SCAN single point with band energies, 4 runs (4 atoms, 242 k-points): from 7 s (bands at 12 k-points) to 20 s (bands at 150 k-points) on 4 vCPUs (AMD EPYC), summing to 45 s.", "r²SCAN+SOC single point with band energies, 4 runs (4 atoms, 196 k-points): from 22 s (bands at 12 k-points) to 32 s (bands at 42 k-points) on 4 vCPUs (AMD EPYC), summing to 1.9 min.", "BoltzTraP2, band interpolation and Boltzmann transport (4 atoms, 8 bands, 134 irreducible k-points): 22 s on 4 vCPUs (AMD EPYC).", "BoltzTraP2, band interpolation and search for valleys (4 atoms, 8 bands, 134 irreducible k-points): 20 s on 4 vCPUs (AMD EPYC).", "Together these used 14 vCPU-minutes."]}}